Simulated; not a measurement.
{"formula": "Cs6MgBr8", "space_group": "Fm-3m", "property": "effective masses", "method": {"name": "r²SCAN+rVV10 without spin–orbit coupling or phonons, as the bare bands' conductivity masses, averaged over each edge's carriers at 300 K", "program": "The DFT code and BoltzTraP2 26.3.1", "known_error": "In our tests against HSE06 with spin–orbit coupling, r²SCAN's mean masses were 8% off for the electrons of 12 semiconductors and 13% off for the holes of nine, which were mostly too light."}, "notes": ["The distance to the next band is the least at one k-point, among the states within 0.1 eV of the edge.", "Spin–orbit coupling splits a degenerate valence top, and in our tests on nine cubic crystals made the holes' density-of-states mass 1.8 times lighter.", "The remaining notes are on the crystal's structure and ground state.", "The gap of a halide in r²SCAN+rVV10 is typically 25 to 35% too narrow, by our tests."], "structure": {"cell": {"a": 14.122}, "sites": [["Cs", "24d", 0, 0.25, 0.25], ["Mg", "4a", 0, 0, 0], ["Br", "8c", 0.25, 0.25, 0.25], ["Br", "24e", 0.1944, 0, 0]], "relaxed_in": "r²SCAN+rVV10", "starting_structure": "a calculated one, made by putting other elements into a structure from the Materials Project or the Crystallography Open Database and relaxing it with the learned potential PET-OMat"}, "values": {"electron_mass_mₑ": 0.49, "electron_density_of_states_mass_mₑ": 0.48, "effective_density_of_conduction_states_at_300_K_per_cm3": 8.5e+18, "conduction_bottom_at": "Γ", "distance_to_the_next_conduction_band_eV": 1.16, "hole_mass_mₑ": 2.8, "hole_density_of_states_mass_mₑ": 9.4, "effective_density_of_valence_states_at_300_K_per_cm3": 7.3e+20, "valence_top_at": "X", "distance_to_the_next_valence_band_eV": 0.0}, "ground_state": {"method": "r²SCAN+rVV10", "program": "dft", "energy_above_hull_meV_per_atom": 78, "magnetic_order": "none"}, "notes_on_the_results": {"notes": ["Two bands meet at the valence top, to within 5 meV."]}, "run_times": {"this_property": ["r²SCAN+rVV10 single point with band energies, 2 runs (15 atoms, 16 k-points): 9 s (bands at 1 k-point) and 22 s (bands at 10 k-points) on 4 vCPUs (Intel Xeon).", "r²SCAN+rVV10 single point with band energies, 4 runs (15 atoms, 16 k-points): from 17 s (bands at 73 k-points) to 80 s (bands at 320 k-points) on 16 vCPUs (Intel Xeon), summing to 2.8 min.", "BoltzTraP2, band interpolation and Boltzmann transport (15 atoms, 13 bands, 137 irreducible k-points): 5 s on 4 vCPUs (AMD EPYC).", "Together these used 46 vCPU-minutes."]}}